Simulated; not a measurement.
{"material": "P6₃/mmc RhTe(10-11) on Pnma Nb₂C(100)", "family": "joints between two conductors", "design": {"substrate": "Nb2C", "film": "RhTe", "fit": 1}, "method": "One abrupt interface between two stoichiometric slabs in vacuum, at 0 K, with the film strained to the substrate. Indices are on the axes of each space group's standard setting. Each crystal was relaxed beforehand in r²SCAN+rVV10 in VASP. The learned potential PET-MAD ranked its faces and endings, and with D3 chose the arrangement, and but for magnetic metals and some other magnets set the film's thinning and inner displacements and each slab's far face, which DFT holds as they are. r²SCAN+rVV10 in our DFT code (PAW, 480 eV, dipole correction) relaxed up to 6 Å on each side of the interface, and the same atoms of each slab alone, for up to three pairs of endings. The values are those of the pair with the highest work of separation less the cost of its two cuts, which is the potential's less what the bare slabs gain in DFT.", "check_against_measurements": {"summary": "The works were compared with published values for 30 pairs. The 6 pairs of solid elements, whose values rest on estimated surface energies, were 0.27 J/m² off (root mean square), but the 24 of a metal on a carbide, nitride or boride, mostly measured as liquid drops and then raised by 28% (the median by which the solid metals' calculated surface energies exceed their liquids' measured surface tensions), were 1.3 J/m² too high on average, and their differences hardly beat predicting none (1.15 against 1.26 J/m²). The work functions of 41 faces, nearly all of elements, were 0.31 eV off, and 0.11 eV too low on average. Works between other compounds, and the distance, are unchecked. About a fifth of the library was added after this comparison: most of its magnets, ordered alloys and semimetals, every crystal of over 24 atoms, and those with Pr, Nd or a noble gas.", "properties": {"work of separation": {"bar": "missed, with an error in a change of 1.18 J/m², against a bar of 0.45 and 1.44 for predicting no change", "least_change_taken_as_resolved": "1.45 J/m²"}, "contact potential": {"bar": "missed, with an error in a change of 0.41 eV, against a bar of 0.30 and 0.82 for predicting no change", "least_change_taken_as_resolved": "0.45 eV"}}}, "warnings": ["Nothing tests how far the two crystals would react in time, or whether this interface could be grown. Other faces, endings or oxygen contents can give very different values."], "caution": "Some of these results are doubtful; see the notes after them.", "substrate": {"formula": "Nb2C", "space_group": "Pnma", "lattice_lengths_A": [10.951, 3.088, 4.964], "face": "(100)", "cells_in_the_ending": 1, "outer_planes_before_relaxing": "Nb, C at 0.9 Å, Nb at 1.7 Å, Nb at 2.7 Å", "on_the_relaxed_bare_face": "each element's outermost atom lies at a depth of 0.0 Å for Nb and 0.6 Å for C", "bare_work_function_eV": 3.5}, "film": {"formula": "RhTe", "space_group": "P6_3/mmc", "lattice_lengths_A": [4.006, 4.006, 5.693], "face": "(10-11)", "cells_in_the_ending": 1, "outer_planes_before_relaxing": "Rh, RhTe at 1.4 Å, Te at 1.7 Å, Rh at 3.0 Å", "on_the_relaxed_bare_face": "each element's outermost atom lies at a depth of 0.0 Å for Te and 0.7 Å for Rh", "note": "The lattice lengths are the unstrained crystal's, and the bare levels the strained film's.", "bare_work_function_eV": 4.72}, "fit": "4 cells of RhTe(10-11) on 7 of Nb₂C(100), with [1-210] along [02-1], in 107.3 Å² and 190 atoms; the film is strained by +4.3% and −3.7% in the plane and −0.2% along its normal", "values": {"work_of_separation_J_per_m2": 3.22, "shortest_distance_across_A": 2.06, "contact_potential_eV": 1.22}, "standard_errors": {"work_of_separation_J_per_m2": 0.23, "contact_potential_eV": 0.04, "shortest_distance_across_A": 0.01}, "definitions": {"work_of_separation_J_per_m2": "The energy to part the interface into two relaxed slabs, with the film still strained.", "shortest_distance_across_A": "The shortest distance between an atom of the substrate and one of the film.", "contact_potential_eV": "The film's work function less the substrate's, on the bare faces that join.", "standard_errors": "Rough allowances for tied endings, a field in a slab, charge in r²SCAN's bands or a semimetal's gap on the k-mesh. They aren't statistical, and leave out the method's own error."}, "search": ["the learned potential PET-MAD, with D3's dispersion, relaxed 64 placings of 4 pairs of endings, and has a work of separation of 3.09 J/m² for this one", "Nb₂C ends, before relaxing and in one cell of its face, in Nb, C at 0.9 Å, Nb at 1.7 Å, Nb at 2.7 Å", "RhTe ends, before relaxing and in one cell of its face, in Rh, RhTe at 1.4 Å, Te at 1.7 Å, Rh at 3.0 Å"], "other_endings": ["in the same DFT with RhTe ending in RhTe, Te at 0.5 Å, Rh at 1.7 Å, RhTe at 3.1 Å, which ranks 0.12 J/m² behind: contact potential +1.30 eV and work of separation 2.76 J/m², with a bare work function of 4.80 eV for RhTe and Rh–C nearest across (its joined cell's furthest atom, of Rh, moved 2.10 Å; less sure, for a rearranged joined cell and the start of a reaction or of mixing)", "in the same DFT with Nb₂C ending in another arrangement of the same planes, which ranks 0.39 J/m² behind: contact potential +1.33 eV and work of separation 2.98 J/m², with a bare work function of 3.39 eV for Nb₂C and Rh–C nearest across (its joined cell's furthest atom, of Rh, moved 2.20 Å; less sure, for a rearranged joined cell and a rearranged bare slab)", "another pair of endings ties with the first, in this ranking or in the potential's alone, so its values could have come first"], "bonding": "shortest distance across 2.06 Å (Rh–C, the film's atom first); contacts within 1.17 times their covalent radii and 0.7 Å of both atoms' shortest: Rh–C 3.7 per nm² at 2.06–2.10 Å, Rh–Nb 14.0 per nm² at 2.57–3.45 Å, Te–Nb 11.2 per nm² at 2.75–3.42 Å", "structure": {"cell_A": [[-6.176, 4.964, 0.0], [-9.264, -9.928, 0.0], [0.0, 0.0, 40.32]], "symbols": "Nb C Nb Nb C Nb Nb C Nb Nb C Nb Nb C Nb Nb C Nb Nb C Nb Nb C Nb Nb C Nb Nb C Nb Nb C Nb Nb C Nb Nb C Nb Nb C Nb Nb C Nb Nb C Nb Nb C Nb Nb C Nb Nb C Nb Nb C Nb Nb C Nb Nb C Nb Nb C Nb Nb C Nb Nb C Nb Nb C Nb Nb C Nb Nb C Nb Nb C Nb Nb C Nb Nb C Nb Nb C Nb Nb C Nb Nb C Nb Nb C Nb Nb C Nb Nb C Nb Nb C Nb Nb C Nb Nb C Nb Nb C Nb Nb C Nb Te Rh Te Rh Te Rh Te Rh Te Rh Te Rh Te Rh Te Rh Te Rh Te Rh Te Rh Te Rh Te Rh Te Rh Te Rh Te Rh Te Rh Te Rh Te Rh Te Rh Te Rh Te Rh Te Rh Te Rh Te Rh Te Rh Te Rh Te Rh Te Rh Te Rh Te Rh Te Rh", "substrate_atoms": 126, "positions_from_the_learned_potential_A": [[-10.03, -1.3, 6.76], [-11.58, -2.56, 7.34], [-10.03, -3.84, 8.21], [-11.58, -1.3, 9.3], [-10.03, -0.02, 10.13], [-11.58, -3.73, 10.96], [-10.04, -1.22, 11.98], [-11.58, -4.91, 12.83], [-10.04, -3.64, 13.7], [-11.58, -1.16, 14.72], [-10.04, -2.43, 15.59], [-11.58, -3.71, 16.44], [-10.03, -1.24, 17.46], [-11.58, -2.51, 18.29], [-10.03, -3.78, 19.14], [-11.6, -1.3, 20.15], [-10.06, 0.0, 21.06], [-11.51, -3.84, 21.89], [-6.94, -1.3, 6.76], [-8.49, -2.56, 7.34], [-6.94, -3.84, 8.21], [-8.49, -1.3, 9.3], [-6.95, -0.02, 10.13], [-8.49, -3.73, 10.96], [-6.95, -1.22, 11.98], [-8.49, -4.91, 12.83], [-6.95, -3.64, 13.7], [-8.49, -1.16, 14.72], [-6.95, -2.43, 15.59], [-8.49, -3.71, 16.44], [-6.94, -1.26, 17.47], [-8.49, -2.52, 18.3], [-6.96, -3.78, 19.2], [-8.49, -1.31, 20.18], [-6.97, -0.02, 20.94], [-8.55, -3.85, 21.88], [-6.94, 3.66, 6.76], [-8.49, 2.4, 7.34], [-6.94, 1.13, 8.21], [-2.31, -1.3, 9.3], [-0.77, -0.02, 10.13], [-8.49, 1.24, 10.96], [-6.95, 3.74, 11.98], [-8.49, 0.05, 12.83], [-6.95, 1.32, 13.7], [-2.32, -1.16, 14.72], [-6.95, 2.53, 15.59], [-8.49, 1.26, 16.44], [-6.96, 3.73, 17.44], [-8.51, 2.45, 18.29], [-6.94, 1.19, 19.1], [-2.35, -1.31, 20.17], [-0.77, -0.03, 21.03], [-8.41, 1.2, 21.78], [-3.86, -1.3, 6.76], [-5.4, -2.56, 7.34], [-3.86, -3.84, 8.21], [-5.4, -1.3, 9.3], [-3.86, -0.02, 10.13], [-5.4, -3.73, 10.96], [-3.86, -1.22, 11.98], [-5.4, -4.91, 12.83], [-3.86, -3.64, 13.7], [-5.4, -1.16, 14.72], [-3.86, -2.43, 15.59], [-5.4, -3.71, 16.44], [-3.88, -1.25, 17.47], [-5.42, -2.51, 18.34], [-3.88, -3.77, 19.18], [-5.41, -1.35, 20.3], [-3.84, -0.02, 21.0], [-5.44, -3.88, 22.05], [-13.12, -6.27, 6.76], [-5.4, 2.4, 7.34], [-3.86, 1.13, 8.21], [-5.4, 3.66, 9.3], [-13.12, -4.98, 10.13], [-5.4, 1.24, 10.96], [-13.12, -6.19, 11.98], [-5.4, 0.05, 12.83], [-3.86, 1.32, 13.7], [-5.4, 3.8, 14.72], [-3.86, 2.53, 15.59], [-5.4, 1.26, 16.44], [-13.11, -6.2, 17.44], [-5.4, 2.46, 18.26], [-3.85, 1.19, 19.13], [-5.4, 3.65, 20.1], [-13.08, -5.02, 20.98], [-5.4, 1.18, 21.81], [-10.03, -6.27, 6.76], [-11.58, -7.53, 7.34], [-10.03, -8.8, 8.21], [-11.58, -6.27, 9.3], [-10.03, -4.98, 10.13], [-2.32, 1.24, 10.96], [-10.04, -6.19, 11.98], [-2.32, 0.05, 12.83], [-10.04, -8.61, 13.7], [-11.58, -6.13, 14.72], [-10.04, -7.4, 15.59], [-2.32, 1.26, 16.44], [-10.03, -6.21, 17.46], [-11.57, -7.48, 18.29], [-10.03, -8.74, 19.17], [-11.53, -6.33, 20.19], [-10.03, -5.05, 21.01], [-2.36, 1.08, 21.93], [-6.94, -6.27, 6.76], [-8.49, -7.53, 7.34], [-13.12, -3.84, 8.21], [-8.49, -6.27, 9.3], [-6.95, -4.98, 10.13], [-8.49, -8.69, 10.96], [-6.95, -6.19, 11.98], [-14.67, -4.91, 12.83], [-13.12, -3.64, 13.7], [-8.49, -6.13, 14.72], [-6.95, -7.4, 15.59], [-8.49, -8.67, 16.44], [-6.95, -6.2, 17.46], [-8.49, -7.48, 18.29], [-13.11, -3.78, 19.14], [-8.49, -6.32, 20.2], [-6.94, -5.01, 21.11], [-8.42, -8.82, 21.85], [-8.0, -5.94, 33.56], [-10.71, -6.03, 33.0], [-10.28, -8.6, 33.12], [-8.92, -4.08, 31.83], [-10.55, -5.75, 30.5], [-10.25, -8.35, 30.43], [-6.91, -4.79, 30.13], [-8.6, -6.57, 28.86], [-10.31, -8.38, 27.66], [-6.81, -4.79, 27.38], [-9.68, -4.91, 27.12], [-11.4, -6.66, 25.91], [-6.92, -4.85, 24.66], [-9.64, -4.72, 24.42], [-9.39, -7.37, 24.0], [-7.8, -2.55, 23.95], [-4.91, 0.27, 33.56], [-7.62, 0.17, 33.0], [-7.19, -2.39, 33.12], [-5.84, 2.12, 31.83], [-7.46, 0.45, 30.5], [-7.16, -2.15, 30.43], [-3.82, 1.41, 30.13], [-5.52, -0.37, 28.86], [-7.16, -2.16, 27.57], [-3.77, 1.43, 27.47], [-6.57, 1.26, 27.06], [-8.38, -0.47, 25.97], [-3.8, 1.63, 24.45], [-6.57, 1.34, 24.28], [-5.7, -1.21, 23.44], [-13.2, -6.52, 22.43], [-11.09, -3.46, 33.56], [-13.8, -3.55, 33.0], [-13.36, -6.12, 33.12], [-12.01, -1.6, 31.83], [-13.63, -3.27, 30.5], [-13.34, -5.87, 30.43], [-10.0, -2.31, 30.13], [-11.69, -4.09, 28.86], [-13.36, -5.88, 27.67], [-9.92, -2.3, 27.55], [-12.88, -2.45, 27.17], [-14.52, -4.1, 25.85], [-10.19, -2.2, 24.89], [-6.96, -6.55, 22.56], [-12.46, -4.84, 24.31], [-10.12, -1.55, 22.44], [-8.0, 2.75, 33.56], [-4.54, -2.31, 33.0], [-10.28, 0.09, 33.12], [-2.75, -0.36, 31.83], [-4.37, -2.03, 30.5], [-10.25, 0.34, 30.43], [-6.91, 3.89, 30.13], [-8.6, 2.11, 28.86], [-10.31, 0.33, 27.69], [-6.82, 3.88, 27.49], [-3.58, -1.17, 27.03], [-5.34, -2.85, 25.59], [-6.83, 3.95, 24.9], [-3.14, -1.03, 24.31], [-9.37, 1.27, 24.32], [-6.85, 3.42, 22.46]], "relaxed_positions_A": [[-10.03, -1.3, 6.76], [-11.58, -2.56, 7.34], [-10.03, -3.84, 8.21], [-11.58, -1.3, 9.3], [-10.03, -0.02, 10.13], [-11.58, -3.73, 10.96], [-10.04, -1.22, 11.98], [-11.58, -4.91, 12.83], [-10.04, -3.64, 13.7], [-11.58, -1.16, 14.72], [-10.04, -2.43, 15.59], [-11.58, -3.71, 16.44], [-10.03, -1.26, 17.46], [-11.57, -2.53, 18.31], [-10.03, -3.82, 19.16], [-11.61, -1.35, 20.18], [-10.05, -0.02, 21.07], [-11.5, -3.88, 21.95], [-6.94, -1.3, 6.76], [-8.49, -2.56, 7.34], [-6.94, -3.84, 8.21], [-8.49, -1.3, 9.3], [-6.95, -0.02, 10.13], [-8.49, -3.73, 10.96], [-6.95, -1.22, 11.98], [-8.49, -4.91, 12.83], [-6.95, -3.64, 13.7], [-8.49, -1.16, 14.72], [-6.95, -2.43, 15.59], [-8.49, -3.71, 16.44], [-6.94, -1.27, 17.48], [-8.48, -2.54, 18.33], [-6.95, -3.8, 19.23], [-8.48, -1.34, 20.22], [-6.96, -0.04, 20.98], [-8.56, -3.91, 21.96], [-6.94, 3.66, 6.76], [-8.49, 2.4, 7.34], [-6.94, 1.13, 8.21], [-2.31, -1.3, 9.3], [-0.77, -0.02, 10.13], [-8.49, 1.24, 10.96], [-6.95, 3.74, 11.98], [-8.49, 0.05, 12.83], [-6.95, 1.32, 13.7], [-2.32, -1.16, 14.72], [-6.95, 2.53, 15.59], [-8.49, 1.26, 16.44], [-6.95, 3.71, 17.45], [-8.5, 2.43, 18.31], [-6.93, 1.16, 19.12], [-2.33, -1.33, 20.21], [-0.77, -0.03, 21.05], [-8.4, 1.16, 21.84], [-3.86, -1.3, 6.76], [-5.4, -2.56, 7.34], [-3.86, -3.84, 8.21], [-5.4, -1.3, 9.3], [-3.86, -0.02, 10.13], [-5.4, -3.73, 10.96], [-3.86, -1.22, 11.98], [-5.4, -4.91, 12.83], [-3.86, -3.64, 13.7], [-5.4, -1.16, 14.72], [-3.86, -2.43, 15.59], [-5.4, -3.71, 16.44], [-3.88, -1.26, 17.47], [-5.41, -2.54, 18.36], [-3.87, -3.8, 19.2], [-5.39, -1.33, 20.28], [-3.83, -0.06, 21.06], [-5.43, -3.97, 22.08], [-13.12, -6.27, 6.76], [-5.4, 2.4, 7.34], [-3.86, 1.13, 8.21], [-5.4, 3.66, 9.3], [-13.12, -4.98, 10.13], [-5.4, 1.24, 10.96], [-13.12, -6.19, 11.98], [-5.4, 0.05, 12.83], [-3.86, 1.32, 13.7], [-5.4, 3.8, 14.72], [-3.86, 2.53, 15.59], [-5.4, 1.26, 16.44], [-13.11, -6.23, 17.44], [-5.39, 2.43, 18.28], [-3.85, 1.15, 19.15], [-5.4, 3.61, 20.14], [-13.08, -5.05, 21.0], [-5.42, 1.15, 21.91], [-10.03, -6.27, 6.76], [-11.58, -7.53, 7.34], [-10.03, -8.8, 8.21], [-11.58, -6.27, 9.3], [-10.03, -4.98, 10.13], [-2.32, 1.24, 10.96], [-10.04, -6.19, 11.98], [-2.32, 0.05, 12.83], [-10.04, -8.61, 13.7], [-11.58, -6.13, 14.72], [-10.04, -7.4, 15.59], [-2.32, 1.26, 16.44], [-10.03, -6.22, 17.46], [-11.57, -7.51, 18.31], [-10.03, -8.78, 19.17], [-11.54, -6.36, 20.24], [-10.03, -5.09, 21.04], [-2.35, 1.11, 21.95], [-6.94, -6.27, 6.76], [-8.49, -7.53, 7.34], [-13.12, -3.84, 8.21], [-8.49, -6.27, 9.3], [-6.95, -4.98, 10.13], [-8.49, -8.69, 10.96], [-6.95, -6.19, 11.98], [-14.67, -4.91, 12.83], [-13.12, -3.64, 13.7], [-8.49, -6.13, 14.72], [-6.95, -7.4, 15.59], [-8.49, -8.67, 16.44], [-6.95, -6.22, 17.47], [-8.49, -7.5, 18.31], [-13.11, -3.83, 19.15], [-8.49, -6.36, 20.24], [-6.96, -5.06, 21.13], [-8.43, -8.83, 21.84], [-7.99, -5.93, 33.6], [-10.7, -6.02, 33.05], [-10.26, -8.59, 33.17], [-8.91, -4.07, 31.88], [-10.53, -5.74, 30.54], [-10.24, -8.34, 30.48], [-6.9, -4.78, 30.18], [-8.59, -6.56, 28.9], [-10.34, -8.38, 27.72], [-6.76, -4.79, 27.46], [-9.71, -4.91, 27.17], [-11.48, -6.62, 26.03], [-6.98, -4.84, 24.73], [-9.7, -4.69, 24.47], [-9.39, -7.35, 23.99], [-7.76, -2.53, 23.97], [-4.9, 0.28, 33.6], [-7.61, 0.19, 33.05], [-7.18, -2.38, 33.17], [-5.82, 2.13, 31.88], [-7.44, 0.47, 30.54], [-7.15, -2.13, 30.48], [-3.81, 1.42, 30.18], [-5.5, -0.36, 28.9], [-7.19, -2.18, 27.65], [-3.76, 1.44, 27.56], [-6.59, 1.27, 27.13], [-8.37, -0.44, 26.06], [-3.85, 1.63, 24.5], [-6.64, 1.42, 24.36], [-5.63, -1.32, 23.36], [-13.18, -6.52, 22.49], [-11.07, -3.44, 33.6], [-13.79, -3.54, 33.05], [-13.35, -6.1, 33.17], [-12.0, -1.59, 31.88], [-13.62, -3.26, 30.54], [-13.32, -5.86, 30.48], [-9.98, -2.3, 30.18], [-11.68, -4.08, 28.9], [-13.37, -5.87, 27.74], [-9.89, -2.27, 27.59], [-12.88, -2.44, 27.21], [-14.62, -4.06, 25.95], [-10.16, -2.15, 24.89], [-6.93, -6.53, 22.63], [-12.51, -4.77, 24.4], [-10.08, -1.58, 22.41], [-7.99, 2.76, 33.6], [-4.52, -2.29, 33.05], [-10.26, 0.1, 33.17], [-2.73, -0.35, 31.88], [-4.36, -2.01, 30.54], [-10.24, 0.35, 30.48], [-6.9, 3.91, 30.18], [-8.59, 2.13, 28.9], [-10.29, 0.32, 27.77], [-6.76, 3.87, 27.54], [-3.6, -1.18, 27.14], [-5.38, -2.85, 25.76], [-6.91, 4.01, 24.89], [-3.26, -1.02, 24.52], [-9.38, 1.32, 24.41], [-6.89, 3.38, 22.44]], "largest_force_eV_per_A": 0.053}, "notes_on_the_results": {"warnings": ["The joined cell has rearranged, moving an atom of Rh in RhTe by 2.6 Å, and another search could end elsewhere.", "The crystals have begun to react or mix, and the values include that. These atoms have lost at least half of their shortest bonds to their own crystal, and are bonded to the other: 1 Rh of RhTe (from Te to C).", "Alone, the slab of RhTe has rearranged, moving an atom of Rh by 2.4 Å. Its bare levels are that slab's, and the work is measured against it."]}, "run_times": ["structure search with the learned potential PET-MAD and D3 (190 atoms): 501 s on 16 vCPUs (Intel Xeon).", "r²SCAN+rVV10 relaxation of a slab in our DFT code, 6 runs (64 to 190 atoms): 78 to 1,283 s each on 16 vCPUs (AMD EPYC, Intel Xeon).", "r²SCAN+rVV10 single point of a slab in our DFT code, 3 runs (190 atoms): 492 to 672 s each on 60 vCPUs (Intel Xeon).", "r²SCAN+rVV10 relaxation of a slab in our DFT code (126 atoms): 742 s on 16 vCPUs (Intel Xeon).", "r²SCAN+rVV10 single point of a slab in our DFT code, 2 runs (126 atoms): 1,090 to 1,750 s each on 16 vCPUs (Intel Xeon).", "r²SCAN+rVV10 single point of a slab in our DFT code, 2 runs (64 atoms): 125 to 126 s each on 16 vCPUs (Intel Xeon)."]}